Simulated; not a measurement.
{"formula": "Ca2LaRuO6", "space_group": "P-1", "property": "refractive index and optical absorption", "method": {"name": "r²SCAN by independent particles, moved to HSE06's gap, without excitons, local fields, phonons or spin–orbit coupling", "program": "dft", "known_error": "We have no test on magnets, and in our tests on 54 other crystals with direct gaps over 1.2 eV, it missed the refractive index measured below the gap by 3% on average."}, "notes": ["In a magnet one shift for all transitions is crude, and those within an ion's own shell, which colour many such crystals, are missing. r²SCAN misplaces the f levels of La, so the transitions from or to them are unreliable.", "The onsets share the error of HSE06's gap. In our one test on a magnet of a 4d or 5d metal HSE06's gap was about 2 eV wider than the measured one, and in 44 magnetic insulators of 3d metals it missed by 0.7 eV on average.", "The remaining notes are on the crystal's structure and ground state.", "r²SCAN can choose the wrong magnetic order, or give one to a crystal that really has none."], "caution": "The crystal's structure or ground state is in some doubt; see the notes after the results.", "structure": {"cell": {"a": 5.601, "b": 5.851, "c": 8.095, "alpha": 89.43, "beta": 89.76, "gamma": 89.95}, "sites": [["Ca", "1a", 0, 0, 0], ["Ca", "1h", 0.5, 0.5, 0.5], ["Ca", "2i", 0.0166, 0.553, 0.2445], ["La", "2i", 0.4868, 0.0577, 0.2521], ["Ru", "1b", 0, 0, 0.5], ["Ru", "1e", 0.5, 0.5, 0], ["O", "2i", 0.0992, 0.0545, 0.7285], ["O", "2i", 0.176, 0.2754, 0.43], ["O", "2i", 0.2221, 0.3158, 0.058], ["O", "2i", 0.2912, 0.8243, 0.4598], ["O", "2i", 0.3269, 0.7815, 0.0579], ["O", "2i", 0.3863, 0.5389, 0.772]], "relaxed_in": "r²SCAN", "starting_structure": "a calculated one from the Alexandria database"}, "values": {"refractive_index_at_long_wavelengths": 2.2, "electronic_permittivity": 4.82, "refractive_index_at_589_nm": 2.31, "refractive_index_at_589_nm_by_polarisation": {"at 36° from c": 2.27, "at 50° from a": 2.31, "at 38° from b": 2.35}, "birefringence_at_long_wavelengths": 0.059, "birefringence_at_589_nm": 0.078, "abbe_number": null, "onset_of_direct_absorption_at_1_per_μm_eV": 2.94, "onset_above_band_gap_eV": 0.32, "onset_of_direct_absorption_at_10_per_μm_eV": 3.14, "direct_absorption_at_589_nm_per_μm": 0, "efficiency_of_an_ideal_solar_cell_0.5_μm_thick_by_direct_absorption_percent": 5.6}, "ground_state": {"method": "r²SCAN", "program": "dft", "energy_above_hull_meV_per_atom": 0, "magnetic_order": "antiferromagnetic"}, "notes_on_the_results": {"notes": ["Every transition is moved up by 1.30 eV, which makes the least direct gap 2.64 eV, as in HSE06. That is also its band gap, to within 0.02 eV.", "The transition across r²SCAN's least direct gap is forbidden or nearly so: its Kane energy 2|p|²/m is under 0.01 eV. No transition at that point up to 3.0 eV higher has a mean Kane energy of 1 eV.", "Some polarisation reaches 1 per μm at 2.81 eV, and at 2.97 eV all of them do, a spread of 0.17 eV. The first polarisation lies at 27° from b and the last at 45° from c, 76° apart. In between, the strongest absorption falls back to 1.0 per μm, at 2.88 eV.", "Up to 10 eV, the mean ε₂, smoothed, has peaks of 2.4 at 3.2 eV, 5.0 at 4.3 eV, 4.8 at 7.2 eV and 6.0 at 8.7 eV.", "The mean index rises by 0.1180 from 656 to 486 nm, for an Abbe number of 11.1, which doesn't count, since the crystal absorbs at or near those wavelengths.", "Sunlight (AM1.5G) offers 4.8 mA/cm² above the band gap of 2.62 eV, of which a film 500 nm thick on a mirror, with no reflection at its front, absorbs 2.7. With only the radiative loss of a perfect absorber with that gap, a film's efficiency would be 5.6%.", "The remaining notes are on the crystal's structure and ground state.", "Without a U, the gap in r²SCAN of a compound with moments on an open d shell can be several times too narrow.", "The ground state leaves out spin–orbit coupling, which is strong on Ru, and can change or remove the moments, and with them the order and any gap."]}, "run_times": {"this_property": ["HSE06 single point (40 atoms, 16 k-points, spin-polarised): 59 s on 32 vCPUs (AMD EPYC).", "r²SCAN single point with independent-particle optics, 2 runs (40 atoms, 90 k-points, spin-polarised): 1.9 min (1 k-point for the optics, 159 empty bands) and 39 min (224 empty bands) on 16 vCPUs (AMD EPYC).", "Together these used 11 vCPU-hours."]}}